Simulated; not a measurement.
{"film": "amorphous Ga–Zn oxide (Ga:Zn = 5:1)", "defect": "one added H", "series": "Added H atoms in amorphous Ga–Zn oxide (Ga:Zn = 5:1), from site to site", "method": "Plane-wave PAW DFT in our DFT code, at the one k-point (¼, ¼, ¼) and at the film's own fixed lattice. r²SCAN found the structures, with the middle of a smooth cutoff at 330 eV in the searches and then at 540 eV. HSE06, DD-PBE0 and HISS are single points at those structures, at 510 eV. DD-PBE0 has 1/ε∞ = 0.309 of exact exchange, by the film's calculated ε∞, and HISS is a double range-separated hybrid. An even number of electrons was relaxed without spin, and then tested for a lower magnetic state in r²SCAN, but in the hybrids only at saddles with a narrow gap. \"HSE06, relaxed\" is no single point, but has each structure converged again in HSE06. At each charge DFT relaxed starting structures about the site, and for a full shell that stayed there a learned potential proposed more. The lowest form at the site was taken, which needn't be the lowest in the cell. Where hops were searched, it then settled, step by step, into any lower minimum that it reaches with its electrons kept, either over less than 0.2 eV or, if that minimum is no hop away, by a way no higher than its lowest hop. Values are for the settled form unless they say otherwise. H was searched throughout one sphere, of radius 3.5 Å about an O, so its forms lie at different places. At +1 it's a hydroxyl. At −1 it was searched as H⁻ on metal, and separately as a hydroxyl beside two electrons that metals trap within 4.2 Å of the H, and a level takes the lower of those in each method unless it says otherwise. That second search mostly began by drawing two metals together as the O between them made way. It had no learned potential, hops or settling, so how fast its form arises is unknown, and charge 0 wasn't started from it. A formation energy has the Fermi level at the conduction edge, counts O from ½O₂ and H from ½H₂ at rest, and has Kumagai and Oba's correction for a charge's images. A level (q/q′) is the Fermi level at which those charges tie. Levels are counted from the same method's conduction edge in the perfect cell, with its atoms at rest, so a negative one is in the gap and a positive one in the band. That edge is at Γ, from a 2×2×2 mesh. Electrons that spread over more than a quarter of the atoms are the band's, and give no value. Atoms' shares and charges, lengths and harmonic wavenumbers are r²SCAN's. A free energy adds the ideal gas and three modes for each atom that comes or goes, and no other change in the film's vibrations or edges. To see whether the glass itself had relaxed, each full shell's form was undone, with any missing O put back in the best of up to 25 holes. A form one hop away wasn't, and may include such a gain. It's the end of one of the lowest few hops, and others may end lower. In, Ga and Zn count as bonded to O within 2.65, 2.35 and 2.5 Å, and to H within 2.45, 2.2 and 2.25. A bond to O is broken or made if it passes that by 0.15 Å on both sides. Coordinates are in Å from the O, the vacant site, the H or the middle of two H.", "film's_making": "The film is modelled by 8 cubic, periodic and stoichiometric cells of 174 atoms, with no surface and no hydrogen of their own. A learned potential cooled each from a melt, at 10 K/ps from 1,900 to 700 K, at no pressure. r²SCAN relaxed the cells to zero pressure, though a cube keeps a shear stress of about 1 GPa, and aged them: it put a vacancy (neutral, and +2) or a proton at each O, or a hydride beside each metal atom, relaxed, undid that and relaxed again, and kept any form that was over 0.04 eV lower with no O–O or metal–metal bond. A wider search can still find lower ones. A sputtered or ALD film isn't made so, and its structure may differ.", "known_errors": "At 34 sites r²SCAN's search was repeated with twice the effort and another seed. Of their 60 forms, 49 kept their energy within 0.05 eV. Seven came out lower, by up to 0.4 eV (about 30% of r²SCAN's gap), and four higher, by up to 0.75. Forms in five compositions were relaxed again in cells eight times as large, in r²SCAN at the lower cutoff and with no new search. Some bare vacancies then gave their electrons to the band, and fell by 0.4 to 1.5 eV (30% of r²SCAN's gap or more), so the small cell can hold forms that a film wouldn't. They were all three neutral ones whose filled level lay within 0.3 eV of the conduction edge, three of 13 from there to 0.7, and seven of nine at +1 within 0.6, but none of 13 deeper forms. With electrons kept at the defect, 39 levels moved by 0.05 eV (root mean square; 4% of that gap), and 81 formation energies by 0.06, but 20 others, in which more than five atoms move over 0.5 Å, by 0.18 (15%). At the same structures, 16 r²SCAN levels differed in VASP by 0.04 eV, and 40 formation energies by 0.07 (root mean squares; 3 and 5% of the gap). From each method's conduction edge, 29 levels lay on average 0.57 eV higher in r²SCAN than in the RPA with G₀W₀'s edge, and 0.40 higher in HSE06 (19 and 14% of G₀W₀'s gap). DD-PBE0's and HISS's differed from the RPA's by 2 and 5% of it (root mean squares), though their gaps are 17% wider. Those tests were made before the hydroxyl was searched at −1. With about twice the starts its energy stayed within 0.05 eV at 17 of 24 sites, fell at six, by up to 0.3 eV (about 25% of r²SCAN's gap), and rose at one, by 0.4. A site then also starts from the whole cell's other minima, which lowered about one in eight, by a median of 0.3 eV and up to 1.2. Others may be missed by as much. In cells eight times as large, 20 forms with two electrons trapped beside one H were relaxed again too. Five of the nine whose filled level lay over r²SCAN's conduction edge or within 0.3 eV of it gave them to the band, but none of 11 deeper ones. With their electrons kept, their levels moved by 0.05 eV (root mean square; 3% of r²SCAN's gap). With the hydroxyl, 13 r²SCAN levels differed in VASP by 0.02 eV (2% of the gap), and 11 lay on average 0.57 eV over the RPA's, HSE06's 0.36 over, DD-PBE0's 0.04 under and HISS's 0.06 over (19, 12, 1 and 2% of G₀W₀'s gap). The correction for images puts its whole charge at the H, which by a model of two point charges lowers its level by about 0.02 eV.", "lab_check": "We found no measured thermodynamic level or formation energy of this defect in an amorphous film, so those and their trends with composition are unchecked. r²SCAN and HSE06 make H a shallow donor in crystalline ZnO, In₂O₃ and β-Ga₂O₃, as H or muonium is observed to be, while DD-PBE0 and HISS put its (+1/−1) level 0.3 eV under β-Ga₂O₃'s conduction edge. In dense amorphous InGaZnO₄ each method makes the lowest H⁺ stabler than the lowest H⁻ up to the conduction edge, in all eight cells, and in HSE06 no neutral atom was stable at any of 58 sites, as measured carriers and muons imply. A hydroxyl beside two trapped electrons, which was searched after that check, is stabler than the cell's lowest H⁺ at the edge in one of them in DD-PBE0 and HISS, and in none in r²SCAN or HSE06. With no bar set, H⁻'s filled level there (at the 50 or so sites where it stood out from the valence band) was on average 27% shallower in HSE06 than a measured state that grows with H but may be OH's, and 3 to 6% deeper in HISS and DD-PBE0. Five of hydrogen's harmonic wavenumbers in crystalline ZnO and In₂O₃ were 5.3% from measured ones in r²SCAN (root mean square, with the stretches' anharmonicity taken out), which just misses our bar of 5%. HSE06's gap of amorphous InGaZnO₄ is 21% under measured ones, and DD-PBE0's and HISS's are 8 to 9% over.", "cell": {"atoms": "Ga60 Zn12 O102", "side_Å": 12.78, "film's_density_g/cm³": 5.2}, "site": "cell 6, site 129, an O that was chosen at random, apart from its cell's others", "cell's_gap_eV": {"r²SCAN": 2.15, "HSE06": 3.37, "DD-PBE0": 4.68, "HISS": 4.33, "HSE06, relaxed": 3.42}, "calculated_static_permittivity_in_the_correction": 11.0, "charges": [{"charge": "+1", "starting_structures": "60, of which 6 went to another place or bonding", "hydrogen_is": "a hydroxyl", "hydrogen": [{"nearest_O_Å": 0.993, "next_O_Å": 1.68, "between_those_O_Å": 2.63, "nearest_O's_metals": "Ga at 1.92 Å (4 O), Ga at 1.95 Å (5 O)", "Bader_charge_e": 0.63}], "from_the_chosen_site_Å": 3.2, "film's_change": {"furthest_move": "Ga by 1.11 Å", "move_over_0.5_Å": "2 Ga and 1 Zn", "bonds_broken": "3 Ga–O and 2 Zn–O", "bonds_made": "3 Ga–O and 2 Zn–O"}, "atoms_within_3.5_Å_xyz": "H 0.00 0.00 0.00; O -0.67 -0.15 -0.72; O 1.20 0.76 0.89; Ga 0.16 0.76 -2.19; Ga -2.43 0.19 0.03; O -0.26 -1.15 2.29; Ga 0.41 0.52 2.62; O 0.41 2.48 -1.43; Ga 2.82 -0.08 0.73; Ga 0.64 -2.50 1.50; Ga 1.65 2.59 -0.01; O -0.11 -3.09 -0.09; O -2.24 2.16 0.09; O 2.32 -1.93 0.92; O 1.83 0.18 -2.61; O -2.77 -1.73 -0.14; O -2.81 0.07 1.89; Ga -1.57 -2.76 -1.31", "H's_wavenumbers_cm⁻¹": [3168, 1222, 855], "formation_energy_eV": {"r²SCAN": -0.46, "HSE06": -0.14, "DD-PBE0": 0.46, "HISS": 0.46, "HSE06, relaxed": -0.11}, "of_which_the_images'_correction_in_r²SCAN_eV": 0.12, "to_add_for_a_free_energy_eV": {"for its H, against 0.05 bar of H₂": {"100 °C": 0.44}}}, {"charge": "0", "searched_without": "any start from the hydroxyl beside trapped electrons, which with one electron may be a form too, and the lowest", "starting_structures": "2, of which 2 gave electrons to the conduction band", "no_form": "r²SCAN found none here, and the hybrids weren't tried."}, {"charge": "−1", "searched_as": "H⁻ on metal", "starting_structures": "45, of which 8 went to another place or bonding and 2 gave electrons to the conduction band", "hydrogen_is": "H on metal", "hydrogen": [{"nearest_O_Å": 2.355, "its_metals": "Zn at 1.61 Å (3 O), Ga at 1.75 Å (4 O)", "Bader_charge_e": -0.44}], "from_the_chosen_site_Å": 2.34, "film's_change": {"furthest_move": "O by 1.04 Å", "move_over_0.5_Å": "1 O", "bonds_broken": "1 Zn–O", "bonds_made": "1 Ga–O"}, "atoms_within_3.5_Å_xyz": "H 0.00 0.00 0.00; Zn 0.27 1.46 -0.64; Ga -1.13 -1.06 -0.80; O 0.32 -1.25 -1.97; O -1.96 -1.11 0.86; O -0.29 2.44 0.98; O 0.81 -1.64 2.20; Ga 2.04 -1.63 -1.45; O -2.49 -0.11 -1.74; Ga -1.04 -1.83 2.23; O 2.10 2.13 -0.70; O -0.43 2.14 -2.32; O 3.24 -0.52 -0.56", "H's_wavenumbers_cm⁻¹": [1668, 1093, 724], "highest_filled_Kohn–Sham_level_with_over_8%_on_H,_where_near_or_over_the_valence_edge_eV": {"r²SCAN": -1.53, "HSE06": -2.59, "DD-PBE0": -3.85, "HISS": -3.46, "HSE06, relaxed": -2.6}, "formation_energy_eV": {"r²SCAN": 1.26, "HSE06": 1.09, "DD-PBE0": 0.55, "HISS": 0.75, "HSE06, relaxed": 1.06}, "of_which_the_images'_correction_in_r²SCAN_eV": 0.12, "to_add_for_a_free_energy_eV": {"for its H, against 0.05 bar of H₂": {"100 °C": 0.33, "250 °C": 0.46}}}, {"charge": "−1", "searched_as": "a hydroxyl beside two trapped electrons", "starting_structures": "89, of which 12 gave electrons to the conduction band, 14 went to another place or bonding and 2 trapped their charge elsewhere in the film", "hydrogen_is": "a hydroxyl", "hydrogen": [{"nearest_O_Å": 0.974, "next_O_Å": 1.92, "between_those_O_Å": 2.78, "nearest_O's_metals": "Ga at 1.99 Å (5 O), Zn at 2.09 Å (5 O)", "Bader_charge_e": 0.59}], "trapped_electrons": {"of_the_highest_filled_level": "Ga with 3 O has 24% (and gains 0.71 e), Ga with 3 O has 16% (and gains 0.46 e)", "closest_of_those_metals": "Ga–Ga at 2.39 Å, against 3.05 in the perfect film"}, "from_the_chosen_site_Å": 3.29, "film's_change": {"furthest_move": "O by 1.20 Å", "move_over_0.5_Å": "1 O, 1 Zn and 1 Ga", "bonds_broken": "4 Ga–O and 1 Zn–O", "bonds_made": "1 Ga–O and 2 Zn–O"}, "atoms_within_3.5_Å_xyz": "H 0.00 0.00 0.00; O 0.26 0.93 -0.10; O -1.28 -1.23 0.73; Ga -0.01 -1.30 2.13; Ga -0.42 2.05 1.40; Ga -2.35 0.60 -0.74; Zn 2.34 1.06 -0.22; O 1.73 -1.28 1.70; O -2.23 1.30 1.01; O -1.83 -0.38 -2.24; O 1.00 1.30 2.45; O 0.82 -0.43 -2.93; O 2.84 -0.87 -0.81; Ga 0.84 1.42 -2.74; Zn 2.01 -2.53 -0.03; Ga -1.47 -2.89 -0.13; O 0.24 -3.23 -0.66; Ga -2.52 -0.12 2.23; Ga -0.57 2.95 -1.57; O -1.00 -0.26 3.25", "H's_wavenumbers_cm⁻¹": [3549, 899, 789], "trapped_electrons'_Kohn–Sham_level_eV": {"r²SCAN": -1.27, "HSE06": -2.06, "DD-PBE0": -3.23, "HISS": -2.76, "HSE06, relaxed": -2.07}, "formation_energy_eV": {"r²SCAN": 0.56, "HSE06": 0.33, "DD-PBE0": -0.17, "HISS": 0.04, "HSE06, relaxed": 0.3}, "of_which_the_images'_correction_in_r²SCAN_eV": 0.11, "to_add_for_a_free_energy_eV": {"for its H, against 0.05 bar of H₂": {"100 °C": 0.44}}, "relaxed_at_+1,_in_r²SCAN_at_the_lower_cutoff": {"over_the_form_given_at_+1_eV": 0.73, "film's_furthest_atom_from_its_first_place_Å": 1.33}}], "level_(+1/−1)_from_the_conduction_edge_eV": {"r²SCAN": 0.51, "HSE06": 0.24, "DD-PBE0": -0.31, "HISS": -0.21, "HSE06, relaxed": 0.21}, "that_level_with_each_form_at_−1_eV": {"searched as H⁻ on metal": {"r²SCAN": 0.86, "HSE06": 0.62, "DD-PBE0": 0.04, "HISS": 0.15, "HSE06, relaxed": 0.59}, "searched as a hydroxyl beside two trapped electrons": {"r²SCAN": 0.51, "HSE06": 0.24, "DD-PBE0": -0.31, "HISS": -0.21, "HSE06, relaxed": 0.21}}, "stable_charge_at_the_conduction_edge,_before_any_hop": {"r²SCAN": "+1", "HSE06": "+1", "DD-PBE0": "−1", "HISS": "−1", "HSE06, relaxed": "+1"}, "those_methods_agree_on_it": false, "note_on_the_runs": "A run of rough relaxations has up to four, with the time of all and the steps of the longest.", "run_times": ["rough r²SCAN relaxations of a search, in our DFT code, 59 runs (174 to 175 atoms): 118 to 2,204 s each on 4 vCPUs (AMD EPYC, Intel Xeon).", "relaxations with a learned potential, and not DFT, 2 runs (175 atoms): 6 s each on one shared H100.", "r²SCAN relaxation and single point, in our DFT code, 5 runs (174 to 175 atoms): 182 to 545 s each on 8 vCPUs (AMD EPYC, Intel Xeon).", "single points in HSE06, DD-PBE0, HISS, with the search for lower states, in our DFT code, 4 runs (174 to 175 atoms): 40 to 60 s each on one H100.", "HSE06 relaxation and single point, in our DFT code, 4 runs (174 to 175 atoms): 21 to 35 s each on one H100.", "r²SCAN force constants by finite differences, in our DFT code, 3 runs (175 atoms): 542 to 813 s each on 8 vCPUs (Intel Xeon).", "the molecule H₂ in each method, in our DFT code (2 atoms): 41 s on one H200.", "single points in r²SCAN, HSE06, DD-PBE0, HISS, with the search for lower states, in our DFT code (174 atoms): 133 s on one H100.", "single points in HSE06, with the search for lower states, in our DFT code (174 atoms): 40 s on one H100."]}